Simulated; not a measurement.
{"formula": "Ti2RuS4", "space_group": "C2/m", "property": "band gap", "method": {"name": "HSE06, without phonons or spin–orbit coupling", "program": "dft", "known_error": "In our tests HSE06 closed several narrow gaps, of up to 0.3 eV, and an optical one of 0.75 eV. A zero can also be false where the real crystal has a lower symmetry."}, "notes": ["The calculation keeps the crystal's symmetry, so it could miss a gap that needs orbitals or charges to order, or atoms to pair."], "values": {"band_gap_eV": 0.0}, "structure": {"cell": {"a": 12.64, "b": 3.449, "c": 5.873, "beta": 117.05}, "sites": [["Ti", "4i", 0.2565, 0, 0.2684], ["Ru", "2a", 0, 0, 0], ["S", "4i", 0.1173, 0, 0.4519], ["S", "4i", 0.3764, 0, 0.0382]], "relaxed_in": "r²SCAN", "starting_structure": "a calculated one from the Open Quantum Materials Database"}, "ground_state": {"method": "r²SCAN", "program": "dft", "energy_above_hull_meV_per_atom": 38, "band_gap_eV": 0.0, "magnetic_order": "none"}, "run_times": {"this_property": ["HSE06 single point with band energies (7 atoms, 135 k-points, bands at 11 k-points): 18 s on 16 vCPUs (AMD EPYC).", "HSE06 single point (7 atoms, 135 k-points): 13 s on 16 vCPUs (AMD EPYC).", "Together these used 8.3 vCPU-minutes."]}}